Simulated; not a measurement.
{"formula": "Li4Cu3Cr3Te2O16", "space_group": "P1", "property": "relaxed structure and formation energy", "method": {"name": "r²SCAN+U (U = 3 eV on Cu and 1 eV on Cr)", "program": "dft", "known_error": "On oxides, oxysalts and halides of mono- and divalent Cu in our tests, each left out of the fit of its elements' energies, it missed measured formation enthalpies by 0.02 eV per atom on average. Its competing phases and elements may have used any of our builds. Put on one zero, their energies agreed within 0.13 meV per atom in nine of ten, but about one magnetic run in fifty ended in another state."}, "notes": ["A learned potential took the relaxation's first steps, and DFT finished it. No distortion of lower symmetry was looked for, except any that an order of spins or orbitals brings, so the crystal may be unstable against one.", "The values with spin–orbit coupling rest on a further run, with no atom moved and the spins started along c. All the others leave it out.", "The hull is built from a list of measured and predicted phases of these elements, in the same method. Most of those were relaxed by a learned potential and then loosely by DFT, which in a few left the potential's cell as it was.", "The energies of the metals with a U, and of O₂, F₂ and Cl₂, each have a shift that is fitted to measured formation enthalpies.", "A label such as Li1 counts that element's sites, in the structure's order.", "Our list of phases has no other structure of this formula, so none was compared.", "In our tests on ten oxides and oxychlorides of divalent Cu, the gap in r²SCAN with a U missed measured ones by 0.4 eV on average, and was from 1.0 too narrow to 0.4 too wide.", "r²SCAN+U can choose the wrong magnetic order, or give one to a crystal that really has none.", "With a U, an order of the d orbitals can distort a crystal far more than it really does."], "caution": "Some of these results are doubtful; see the notes after them.", "values": {"formation_energy_eV_per_atom": -1.695, "energy_above_hull_meV_per_atom": 29, "band_gap_eV": 0.28, "gap_is_direct": false, "least_direct_gap_eV": 0.45, "density_g_per_cm3": 5.12, "volume_Å3_per_atom": 10.25, "magnetic_order": "ferrimagnetic", "kind_of_order_is_decided_in_this_method": false, "net_moment_μB_per_formula_unit": 3.0, "formation_energy_with_spin_orbit_eV_per_atom": -1.69, "band_gap_with_spin_orbit_eV": 0.28, "dimensions_of_bonding": 3, "is_polar": true, "nearest_neighbours_Å": {"Li–O": 1.8, "Cr–O": 1.84, "Cu–O": 1.89, "Te–O": 1.9}, "neighbours": {"Li1 and Li3": "4 O at 1.80 to 2.03 Å [LiO₄ tetrahedron, uneven bonds, angles 97 to 119°]", "Li2 and Li4": "4 O at 1.85 to 2.09 Å [LiO₄ tetrahedron, uneven bonds, angles 93 to 124°]", "Cu1, Cu2 and Cu3": "6 O at 1.89 to 2.44 Å [CuO₆ octahedron, uneven bonds, angles 73 to 104°]", "Cr1 and Cr2": "6 O at 1.93 to 2.09 Å [CrO₆ octahedron, angles 80 to 96°]", "Cr3": "6 O at 1.84 to 2.14 Å [CrO₆ octahedron, uneven bonds, angles 81 to 99°]", "Te1 and Te2": "6 O at 1.90 to 2.02 Å [TeO₆ octahedron, angles 79 to 97°]", "O1 and O13": "1 Cr at 1.84 to 1.85 Å, 1 Li at 1.85 to 2.00 Å and 2 Cu at 1.91 to 1.92 Å", "O2 and O6": "1 Li at 1.80 to 1.92 Å, 1 Cu at 1.89 to 1.90 Å and 2 Cr at 1.93 to 1.94 Å", "O3, O4, O7, O9, O12, O14 and O16": "1 Li at 1.92 to 2.03 Å, 1 Te at 1.90 to 1.97 Å, 1 Cr at 1.97 to 2.14 Å and 1 Cu at 2.11 to 2.35 Å", "O5 and O10": "1 Te at 1.91 to 1.96 Å, 1 Li at 1.96 to 1.98 Å and 2 Cu at 2.02 to 2.09 Å", "O8 and O15": "1 Te at 2.00 to 2.02 Å, 2 Cr at 2.03 to 2.08 Å and 1 Li at 2.06 to 2.09 Å", "O11": "1 Cr at 1.86 Å, 1 Li at 1.97 Å, 1 Te at 2.00 Å and 1 Cu at 2.44 Å"}, "shortest_distances_of_other_pairs_Å": {"Li–Cr": 2.77, "Li–Cu": 2.78, "Cr–Cr": 2.83, "Cu–Cr": 2.85, "Cu–Cu": 2.85, "Li–Li": 3.31}, "lowest_mixture_of_other_formulas": [{"formula": "Cr2TeO6", "space_group": "P4_2/mnm", "share_of_atoms": 0.393, "formation_energy_eV_per_atom": -1.906}, {"formula": "Li4TeO5", "space_group": "P-1", "share_of_atoms": 0.278, "formation_energy_eV_per_atom": -1.981, "structure_is_from": "the Materials Project"}, {"formula": "CuO", "space_group": "C2/c", "share_of_atoms": 0.214, "formation_energy_eV_per_atom": -0.813, "structure_is_from": "the Materials Project"}, {"formula": "Li2CrO4", "space_group": "R-3", "share_of_atoms": 0.083, "formation_energy_eV_per_atom": -2.08, "structure_is_from": "the Materials Project"}, {"formula": "LiCrO2", "space_group": "R-3m", "share_of_atoms": 0.032, "formation_energy_eV_per_atom": -2.41, "structure_is_from": "the Materials Project"}], "energy_above_that_mixture_meV_per_atom": 29}, "structure": {"cell": {"a": 5.814, "b": 5.881, "c": 9.634, "alpha": 92.2, "beta": 90.33, "gamma": 119.24}, "sites": [["Li", "1a", 0, 0, 0], ["Li", "1a", 0.0127, 0.0169, 0.5079], ["Li", "1a", 0.3476, 0.7104, 0.5729], ["Li", "1a", 0.6773, 0.3484, 0.0755], ["Cu", "1a", 0.1756, 0.3474, 0.2771], ["Cu", "1a", 0.3512, 0.1817, 0.7821], ["Cu", "1a", 0.8463, 0.1905, 0.7795], ["Cr", "1a", 0.1771, 0.8385, 0.2722], ["Cr", "1a", 0.6648, 0.8393, 0.2727], ["Cr", "1a", 0.8215, 0.6687, 0.7646], ["Te", "1a", 0.3354, 0.6668, 0.0027], ["Te", "1a", 0.6778, 0.3515, 0.5004], ["O", "1a", 0.0052, 0.0006, 0.6994], ["O", "1a", 0.0049, 0.0113, 0.1869], ["O", "1a", 0.0461, 0.5413, 0.1349], ["O", "1a", 0.1646, 0.8166, 0.8979], ["O", "1a", 0.1741, 0.3342, 0.9047], ["O", "1a", 0.343, 0.6784, 0.3742], ["O", "1a", 0.3444, 0.1761, 0.4017], ["O", "1a", 0.486, 0.9735, 0.1425], ["O", "1a", 0.5116, 0.5494, 0.1311], ["O", "1a", 0.535, 0.0793, 0.636], ["O", "1a", 0.5559, 0.5444, 0.6282], ["O", "1a", 0.6492, 0.8211, 0.8943], ["O", "1a", 0.6953, 0.3795, 0.8693], ["O", "1a", 0.8276, 0.1693, 0.4045], ["O", "1a", 0.8357, 0.6679, 0.3864], ["O", "1a", 0.9801, 0.5341, 0.6276]], "relaxed_in": "r²SCAN+U (U = 3 eV on Cu and 1 eV on Cr)", "before_relaxation": {"source": "a calculated one from the Alexandria database", "space_group": "Cm", "cell": {"a": 10.418, "b": 5.888, "c": 9.791, "beta": 93.17}, "sites": [["Li", "2a", 0, 0, 0], ["Li", "2a", 0.012, 0, 0.5064], ["Li", "2a", 0.3477, 0, 0.4336], ["Li", "2a", 0.6633, 0, 0.9338], ["Cu", "2a", 0.8406, 0, 0.23], ["Cu", "4b", 0.4246, 0.246, 0.7298], ["Cr", "2a", 0.1798, 0, 0.7339], ["Cr", "4b", 0.095, 0.2542, 0.2328], ["Te", "2a", 0.3336, 0, 0.0036], ["Te", "2a", 0.6833, 0, 0.5022], ["O", "2a", 0.0088, 0, 0.8118], ["O", "2a", 0.0102, 0, 0.3195], ["O", "2a", 0.1755, 0, 0.1186], ["O", "2a", 0.3412, 0, 0.6395], ["O", "2a", 0.4768, 0, 0.8719], ["O", "2a", 0.5309, 0, 0.3623], ["O", "2a", 0.6736, 0, 0.1343], ["O", "2a", 0.8504, 0, 0.6059], ["O", "4b", 0.1064, 0.2564, 0.604], ["O", "4b", 0.2472, 0.2194, 0.8803], ["O", "4b", 0.2478, 0.2715, 0.3707], ["O", "4b", 0.4243, 0.2441, 0.1073]]}}, "notes_on_the_results": {"notes": ["The crystal's relaxation began in space group Cm with 28 atoms in the primitive cell, and didn't keep that symmetry.", "Through its 4 O, each Li shares edges with 0 to 2 Cu and 0 to 2 Cr, and corners with 1 to 5 Cu, 1 to 5 Cr and 3 Te. Through its 6 O, Cu1 shares edges with 1 Li, 4 Cr and 1 Te, and corners with 4 Li and 2 Te. Through their 6 O, Cu2 and Cu3 each share edges with 1 Li, 2 Cu, 2 Cr and 1 Te, and corners with 4 Li and 2 Te. Through their 6 O, Cr1 and Cr2 each share edges with 1 Li, 2 Cu, 2 Cr and 1 Te, and corners with 4 Li and 2 Te. Through its 6 O, Cr3 shares edges with 1 Li, 4 Cu and 1 Te, and corners with 4 Li and 2 Te. Through its 6 O, Te1 shares edges with 1 Cu and 2 Cr, and corners with 6 Li, 4 Cu and 2 Cr. Through its 6 O, Te2 shares edges with 2 Cu and 1 Cr, and corners with 6 Li, 2 Cu and 4 Cr.", "The formation energy is relative to bcc Li, Cu's fitted energy, Cr's fitted energy, trigonal Te and O₂'s fitted energy.", "The magnetic order is undecided, since the runs disagree on how the lowest states rank.", "Against the structure on which the magnetic orders were first compared, the lowest one's relaxation shifts atoms by up to 0.11 Å.", "Occupations of the d shells' natural orbitals, out of 1 for each spin, with U = 1 eV on Cr and 3 eV on Cu: Cu1, majority 1.00 × 3, 0.99 × 2 and minority 1.00 × 3, 0.99, 0.33; Cu2, majority 1.00 × 2, 0.99 × 2, 0.97 and minority 1.00 × 3, 0.99, 0.34; Cu3, majority 1.00 × 3, 0.99 × 2 and minority 1.00, 0.99 × 3, 0.34; Cr3, majority 0.98, 0.97, 0.46, 0.41, 0.35 and minority 0.33, 0.29, 0.20, 0.14, 0.10. Other sites are left out.", "The electrons with a U may settle in several states, and this is the lowest that a search found in this cell. The orbitals with a U have less symmetry than the starting structure, and the atoms were free to follow.", "The band gap is indirect, from the zone-boundary point k = (0, 0, 0.5) to the zone-boundary point k = (0, 0.5, 0). Both edges of the gap belong to the majority spin. The least direct gap within one spin lies at a point near k = (0.16, −0.11, 0.4). Here k is in the reciprocal axes of the conventional cell.", "Spin–orbit coupling changes the gap by at most a third, and on average narrows the direct gaps by under a third of the least one, so the bands are taken not to be inverted by it."]}, "run_times": {"relaxation_and_ground_state": ["The learned potential PET-OMat, first guess at the structure, which DFT may not use (28 atoms): 10 s on 4 vCPUs (Intel Xeon).", "r²SCAN+U single point, 70 runs (spin-polarised): from 11 s (28 atoms, 24 k-points, light settings) to 6.2 min (28 atoms, 320 k-points) on 16 vCPUs, summing to 73 min.", "r²SCAN+U single point (28 atoms, 60 k-points, light settings): 38 s on 4 vCPUs (Intel Xeon).", "r²SCAN+U search for the lowest filling of the orbitals, 3 runs (28 atoms, spin-polarised, light settings): from 1.9 min to 9.7 min (both of those: 12 k-points) on 4 vCPUs (Intel Xeon), summing to 19 min.", "r²SCAN+U relaxation, 9 runs (spin-polarised): from 2.2 min (28 atoms, 147 k-points, 6 steps) to 9.5 min (28 atoms, 75 k-points, 17 steps) on 16 vCPUs (Intel Xeon), summing to 65 min.", "r²SCAN+U single point with band energies, 3 runs (28 atoms, spin-polarised): from 47 s (60 k-points, bands at 19 k-points) to 8.4 min (320 k-points, bands at 260 k-points) on 16 vCPUs (Intel Xeon), summing to 13 min.", "r²SCAN+U+SOC single point with band energies, 2 runs (28 atoms, 60 k-points): 3.0 min (bands at 19 k-points) and 4.8 min (with a search for the band edges over many further k-points) on 16 vCPUs (Intel Xeon).", "Together these used 43 vCPU-hours."]}}